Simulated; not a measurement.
{"formula": "Ba5Ga5Sn", "space_group": "P-6m2", "property": "phonon-limited electrical resistivity", "method": {"name": "An attempt at harmonic phonons and their coupling to the electrons by linear response in r²SCAN, without spin–orbit coupling", "program": "dft", "known_error": "In our tests, several metals that have been made had an imaginary phonon in PBEsol, and of the 48 that didn't, three had one in r²SCAN."}, "structure": {"cell": {"a": 6.06, "c": 10.848}, "sites": [["Ba", "1a", 0, 0, 0], ["Ba", "2h", "1/3", "2/3", 0.3316], ["Ba", "2i", "2/3", "1/3", 0.2055], ["Ga", "2g", 0, 0, 0.3352], ["Ga", "3k", 0.8133, 0.1867, 0.5], ["Sn", "1c", "1/3", "2/3", 0]], "relaxed_in": "r²SCAN", "starting_structure": "a calculated one from the Materials Project"}, "values": {"resistivity_300K_microohm_cm": null}, "ground_state": {"method": "r²SCAN", "program": "dft", "energy_above_hull_meV_per_atom": 10, "magnetic_order": "none"}, "notes_on_the_results": {"notes": ["No value is given. In r²SCAN it has an imaginary harmonic phonon, of 1.4i meV at q = (0.33, 0.33, 0.5) in the reciprocal axes of the cell that is given, which is small enough to be an error of the meshes or the functional. In that phonon, Ga has 63% of the atoms' mean square displacement and Ba 37%. That displacement is 65% in the plane of a and b and 35% along c. Of the mean square motion between Ga and its nearest neighbours (Ga), 5% is along the bonds and the rest across them. There were 2 runs, in which the phonons' mesh, the k-points and the Fermi surface's mesh stood for supercells of the following widths. At 12, 36 and 85 Å, some phonons came out imaginary between the calculated wavevectors. At 18, 36 and 109 Å, a calculated phonon was imaginary, at 1.4i meV. No larger mesh was tried, by our limits on a calculation's memory and time."]}, "run_times": {"this_property": ["r²SCAN single point, 2 runs (11 atoms): 11 s (48 k-points) and 33 s (405 k-points) on 4 vCPUs (AMD EPYC).", "r²SCAN relaxation, 2 runs (11 atoms, 6 steps): 16 s (144 k-points) and 20 s (405 k-points) on 16 vCPUs (AMD EPYC).", "r²SCAN DFPT electron–phonon coupling with its ground state, Boltzmann resistivity and Eliashberg equations, completed despite an imaginary phonon, 2 runs (11 atoms): 9.1 min (6×6×6 k-mesh, 2×2×2 q-mesh, 14×14×14 fine k- and q-mesh) and 16 min (144 k-points, 18-point q-mesh, 3,888-point fine k- and q-mesh) on 60 vCPUs.", "Together these used 26 vCPU-hours."]}}